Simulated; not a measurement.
{"reaction": "[Mo(H₂O)₆]³⁺ + H₂PO₄⁻ ⇌ [Mo(H₂PO₄)(H₂O)₅]²⁺ + H₂O", "what": "Binding of H₂PO₄⁻, to give Mo(III) with 1 × phosphate, at a net charge of +2", "ligand": {"name": "phosphate", "as_a_neutral_molecule": "H₃PO₄", "SMILES_without_its_movable_protons,_and_with_its_donors_numbered": "[O-:1]P([O-:2])([O-:3])=[O:4]"}, "about": "An equilibrium in water at 25 °C and infinite dilution, of the sort that decides what wet etches, cleans and polishes dissolve and keep in solution. A complex here has one central atom, and is given in its lowest form found, with whatever number of bound waters that has. Ions and ligands are crossed to fill series, so many of these species would really precipitate, polymerise or react further, or form too slowly to be seen, and none of that is considered.", "series": ["Binding of H₂PO₄⁻, to give M(III) with 1 × phosphate, at a net charge of +2", "Binding of L, with a charge of −1, to give Mo(III) with 1 × L, at a net charge of +2", "Binding of H₂PO₄⁻, to give Mo(III) with n × phosphate, at a net charge of +3 − n"], "method": {"solvent": "There are two models of the water, both inside a continuum. The fuller one gives each solute 12 explicit outer waters, beyond any that are bound to its centre. The other has no outer waters. The continuum has no hydrogen bonds, and hydrates small or highly charged ions too weakly, so without outer waters a reaction that neutralises charge is often too favourable by many powers of ten.", "structures": "The learned potential OrbMol-v2, with a cheap continuum and corrections from DFT, searched the number of bound waters, the donors, the protons' places, the shape and the conformation. The lowest forms were then relaxed in B3LYP-D4 by PySCF, in C-PCM water with SMD's radii, with def2-SVP on H to F, def2-TZVP on heavier atoms (less the main groups' f functions), and diffuse functions on N, chalcogens and halogens. They were ranked by their free energy in ωB97M-V, the main method, less 8 kJ/mol for each bound water, which is our estimate of its gain from outer waters. The lowest was given outer waters, as were any close second and any likely form with one or two more bound waters, which may last only among outer ones. The lowest of those was then taken, by that method and the potential's vibrations, or by DFT's own where those were in doubt. It's used in every method. The model with no outer waters uses the form from which that cluster was begun, which needn't be its own lowest. Except under its clusters, a species is described below as it is with no outer waters.", "outer_waters": "The learned potential searched about 250 arrangements of the outer waters on that form, and B3LYP-D4 relaxed the whole of the likeliest cluster in which the solute keeps its protons and ligands. Its vibrations are from one-sided differences of DFT's forces, less the potential's estimate of their anharmonic error. A solute X has the chemical potential of X(H₂O)₁₂, less that of (H₂O)₁₂ at a twelfth of the liquid's concentration. One minimum so stands for the liquid's many arrangements. Bound waters may come off as it relaxes, which leaves more than 12 outer ones, and those further ones are subtracted at water's own chemical potential. The solute's conformation isn't searched again among the waters, so it may keep an inner hydrogen bond that they would really open. A free ligand, or an ion with only water's ligands, usually has the mean of two or three independent searches. Any CCSD(T) value with outer waters is ωB97M-V's, plus what CCSD(T) changes in the reaction without them, in which each proton is for this counted as H₃O⁺ less H₂O. There is none if a species has another form among the waters.", "free_energies": "All methods share the terms for nuclear motion: a rigid rotor with B3LYP-D4's unscaled harmonic vibrations, from differences of its forces, with Grimme's free-rotor entropy for modes under about 100 cm⁻¹. Small imaginary wavenumbers, which waters' nearly free turns often give, count as real. The terms include the spin's multiplicity and the symmetry number, which for a complex and its clusters is that of its donors on the nearest ideal polyhedron, halved if it's chiral and its ligand isn't. A linear complex has the whole molecule's, if that is larger. Other forms, conformers and orbital degeneracy aren't counted. Solutes are at 1 mol/L, and water is the pure liquid.", "stand_ins": "So it searched again, with a closed-shell element standing in for the centre, for the outer waters of [Mo(H₂O)₆]³⁺, and for the outer waters of [Mo(H₂PO₄)(H₂O)₅]²⁺. DFT relaxed both results with the real element, and the second was taken if it was clearly lower or a new form.", "energies": "Final energies are single points by PySCF, in the def2-TZVPD basis with density fitting, in SMD's continuum of water at 25 °C, with SMD18's radii for Br and I and at least 2 Å for each metal. Elements past Kr have def2's scalar-relativistic core potentials, and there is no other relativity, no spin–orbit coupling and no counterpoise correction. The second continuum is C-PCM, with 1.2 times the van der Waals radii (1.32 Å for H, and at least 2.4 Å for metals) and no surface tensions. The values in a vacuum are on the same structures. There most ions with two or more negative charges don't bind their last electrons, which only the basis holds in. Open shells are unrestricted. Several fillings of the centre's open shell were tried where its levels lie close.", "water": "With outer waters, a water molecule's chemical potential is the step from (H₂O)₁₂ to (H₂O)₁₃, by the means of about 16 searches of each. Without them, it's that of one molecule in the continuum, at 55.34 mol/L.", "properties": "Charges, spins and Wiberg's bond orders are of ωB97M-V's orbitals in SMD, in intrinsic atomic orbitals that are built on the free atoms' Hartree–Fock orbitals. The frontier levels are that calculation's too, where the lowest empty one is often a diffuse state, and the dipole is about the centre of mass.", "tests": "Of 464 species that were searched again with twice the starts, 13 came out over 14 kJ/mol lower with outer waters, which is 2.5 powers of ten in a constant, and 13 as much higher. The largest fall was 25 kJ/mol. Of 925 searches of outer waters on ions that had several, 1 ended over 25 kJ/mol above their middle one, or the lower of two. Such a stray is left out, but wouldn't be noticed in a complex with a ligand, which nearly always has only one. In 189 reactions with no outer waters, ωB97M-V/def2-QZVPPD was 2.9 kJ/mol from the main method on average (4.2% of their free energies' mean size). In 189 reactions with no outer waters, ωB97M-V by Psi4 was 0.9 kJ/mol from the main method on average (1.3% of their free energies' mean size).", "runs": "The runs below include those on rival forms, whose warnings needn't apply to the forms that are used."}, "results": [{"model": "with 12 outer waters", "equation": "[Mo(H₂O)₆]³⁺ + H₂PO₄⁻ ⇌ [Mo(H₂PO₄)(H₂O)₅]²⁺ + H₂O", "known_error": "Against 553 binding constants that were measured, or follow from measured constants, ωB97M-V's values with 12 outer waters were 2.5 powers of ten off on average (50% of their mean size), with a mean error of +1.8. The other methods' average misses were: PBE0-D3(BJ) 3.3, r²SCAN-D4 2.9, CCSD(T) 2.5 (on 131). Between like-charged cases that differ only in the ion or the ligand, the 2741 changes were off by 67% of their measured mean size, and 92% of the 1754 of a power of ten or more had the right sign. Within one oxidation state, the 2708 changes were off by 67% of their measured mean size, and 92% of the 1736 of a power of ten or more had the right sign. The check of ωB97M-V, whose marks were 2 powers of ten, 50% and 85%, was missed. For the 270 with a ligand that we class, like this one, as binding by one donor, the mean error was +0.3, with a standard deviation of 1.9. For the 51 with this case's charges, the mean error was +0.3, with a standard deviation of 2.1. For the 30 with this ligand, the mean error was −0.5, with a standard deviation of 2.0. Too few have this ion to give an error for those.", "scatter": "Independent searches of one solute's outer waters scatter by about 6 kJ/mol, which here is a standard deviation of about 1.3 in the value.", "log₁₀ K of binding": {"ωB97M-V": 3.7, "PBE0-D3(BJ)": 3.9, "r²SCAN-D4": 2.8}, "agreement": "The 3 methods agree in sign, and span 1.1, or 30% of ωB97M-V's value. They share the structures and the model of the water, whose errors aren't in that spread."}, {"model": "with no outer waters", "equation": "[Mo(H₂O)₆]³⁺ + H₂PO₄⁻ ⇌ [Mo(H₂PO₄)(H₂O)₅]²⁺ + H₂O", "known_error": "Against 553 binding constants that were measured, or follow from measured constants, ωB97M-V's values with no outer waters were 9.3 powers of ten off on average (185% of their mean size), with a mean error of +9.3. The other methods' average misses were: PBE0-D3(BJ) 10.0, r²SCAN-D4 10.1, LC-ωPBE-D3(BJ) 10.4, CCSD(T) 9.1 (on 188). Between like-charged cases that differ only in the ion or the ligand, the 2741 changes were off by 121% of their measured mean size, and 93% of the 1754 of a power of ten or more had the right sign. Within one oxidation state, the 2708 changes were off by 120% of their measured mean size, and 93% of the 1736 of a power of ten or more had the right sign. The check of ωB97M-V, whose marks were 2 powers of ten, 50% and 85%, was missed. For the 270 with a ligand that we class, like this one, as binding by one donor, the mean error was +6.9, with a standard deviation of 5.1. For the 51 with this case's charges, the mean error was +10.5, with a standard deviation of 5.4. For the 30 with this ligand, the mean error was +6.5, with a standard deviation of 3.8. Too few have this ion to give an error for those.", "log₁₀ K of binding": {"ωB97M-V": 10.3, "PBE0-D3(BJ)": 11.1, "r²SCAN-D4": 11.1, "LC-ωPBE-D3(BJ)": 10.5}, "agreement": "The 4 methods agree in sign, and span 0.8, or 8% of ωB97M-V's value. They share the structures and the model of the water, whose errors aren't in that spread.", "in_another_continuum": {"ωB97M-V in C-PCM": 17.7}}], "free_energy's_parts_kJ_per_mol": {"ωB97M-V energy in a vacuum": -1322.6, "ωB97M-V SMD solvation": 1240.0, "B3LYP-D4 nuclear motion, with spin and symmetry": 23.8, "total with no outer waters": -58.7, "ωB97M-V change to the model with outer waters": 37.4, "total with 12 outer waters": -21.3}, "species": [{"species": "[Mo(H₂O)₆]³⁺", "spin": "quartet", "spins_tried": ["quartet"], "ωB97M-V_⟨S²⟩": 3.757, "coordination_number": 6, "shape": "octahedral", "bonds_to_the_centre": [{"donor": "H₂O", "B3LYP-D4_lengths_Å": [2.133, 2.134, 2.134, 2.136, 2.136, 2.136], "ωB97M-V_bond_orders": [0.38, 0.38, 0.38, 0.38, 0.38, 0.38]}], "ωB97M-V_charges_e": {"Mo": 1.62, "H₂O, on average": 0.23}, "ωB97M-V_spin_on_the_centre": 2.89, "most_positive_proton": {"on": "O", "ωB97M-V_charge_e": 0.454, "B3LYP-D4_bond_length_Å": 0.974}, "ωB97M-V_levels_eV": {"highest filled": -9.803, "lowest empty": 0.199}, "ωB97M-V_dipole_D": 5.13, "ωB97M-V_SMD_solvation_energy_kJ_per_mol": -1944.8, "B3LYP-D4_zero_point_energy_kJ_per_mol": 392.1, "symmetry_number": 24, "searched": {"relaxations by the learned potential": 264, "constitutions ranked by DFT": 4, "forms that DFT began to relax": 4}, "its_clusters_with_outer_waters": [{"hydrogen_bonds_given_to_the_outer_waters": 12, "hydrogen_bonds_taken_from_them": 3, "ωB97M-V_charge_on_them_e": 0.94, "B3LYP-D4_bonds_to_the_centre_Å": {"H₂O": [2.128, 2.128, 2.134, 2.15, 2.156, 2.162]}, "ωB97M-V_chemical_potential_less_that_with_no_outer_waters_kJ_per_mol": -83.3}, {"hydrogen_bonds_given_to_the_outer_waters": 12, "hydrogen_bonds_taken_from_them": 3, "ωB97M-V_charge_on_them_e": 0.89, "B3LYP-D4_bonds_to_the_centre_Å": {"H₂O": [2.122, 2.141, 2.144, 2.147, 2.154, 2.155]}, "ωB97M-V_chemical_potential_less_that_with_no_outer_waters_kJ_per_mol": -73.2}, {"hydrogen_bonds_given_to_the_outer_waters": 12, "hydrogen_bonds_taken_from_them": 3, "ωB97M-V_charge_on_them_e": 0.94, "B3LYP-D4_bonds_to_the_centre_Å": {"H₂O": [2.114, 2.132, 2.141, 2.143, 2.169, 2.171]}, "ωB97M-V_chemical_potential_less_that_with_no_outer_waters_kJ_per_mol": -76.7}]}, {"species": "H₂PO₄⁻", "spin": "singlet", "the_ligands'_movable_protons_are_on": {"phosphoryl O": 2}, "most_positive_proton": {"on": "O", "ωB97M-V_charge_e": 0.425, "B3LYP-D4_bond_length_Å": 0.972}, "ωB97M-V_most_negative_donor's_charge_e": -1.15, "ωB97M-V_levels_eV": {"highest filled": -10.237, "lowest empty": 0.925}, "ωB97M-V_dipole_D": 7.3, "ωB97M-V_SMD_solvation_energy_kJ_per_mol": -314.3, "B3LYP-D4_zero_point_energy_kJ_per_mol": 95.9, "symmetry_number": 1, "searched": {"relaxations by the learned potential": 176, "constitutions ranked by DFT": 1, "forms that DFT began to relax": 2}, "its_clusters_with_outer_waters": [{"hydrogen_bonds_given_to_the_outer_waters": 2, "hydrogen_bonds_taken_from_them": 7, "ωB97M-V_charge_on_them_e": -0.21, "ωB97M-V_chemical_potential_less_that_with_no_outer_waters_kJ_per_mol": -25.5}, {"hydrogen_bonds_given_to_the_outer_waters": 2, "hydrogen_bonds_taken_from_them": 8, "ωB97M-V_charge_on_them_e": -0.24, "ωB97M-V_chemical_potential_less_that_with_no_outer_waters_kJ_per_mol": -30.9}, {"hydrogen_bonds_given_to_the_outer_waters": 2, "hydrogen_bonds_taken_from_them": 6, "ωB97M-V_charge_on_them_e": -0.21, "ωB97M-V_chemical_potential_less_that_with_no_outer_waters_kJ_per_mol": -27.9}]}, {"species": "[Mo(H₂PO₄)(H₂O)₅]²⁺", "spin": "quartet", "spins_tried": ["quartet"], "ωB97M-V_⟨S²⟩": 3.757, "coordination_number": 6, "shape": "octahedral", "opposite_each_other": ["H₂O and H₂O", "H₂O and H₂O", "H₂O and phosphoryl O of H₂PO₄"], "bonds_to_the_centre": [{"donor": "phosphoryl O of H₂PO₄", "B3LYP-D4_lengths_Å": [2.07], "ωB97M-V_bond_orders": [0.49]}, {"donor": "H₂O", "B3LYP-D4_lengths_Å": [2.141, 2.147, 2.147, 2.151, 2.158], "ωB97M-V_bond_orders": [0.38, 0.36, 0.36, 0.36, 0.34]}], "ωB97M-V_charges_e": {"Mo": 1.56, "H₂PO₄": -0.57, "H₂O, on average": 0.2}, "ωB97M-V_spin_on_the_centre": 2.87, "the_ligands'_movable_protons_are_on": {"phosphoryl O": 2}, "most_positive_proton": {"on": "O", "ωB97M-V_charge_e": 0.451, "B3LYP-D4_bond_length_Å": 0.974}, "ωB97M-V_levels_eV": {"highest filled": -9.224, "lowest empty": 0.32}, "ωB97M-V_dipole_D": 20.69, "ωB97M-V_SMD_solvation_energy_kJ_per_mol": -988.3, "B3LYP-D4_zero_point_energy_kJ_per_mol": 431.4, "symmetry_number": 4, "searched": {"relaxations by the learned potential": 220, "constitutions ranked by DFT": 12, "forms that DFT began to relax": 7}, "B3LYP-D4_harmonic_wavenumbers_cm⁻¹": "26 52 56 77 99 117 121 126 127 133 143 161 168 172 220 222 271 302 319 354 368 376 391 403 408 417 424 430 455 464 476 495 544 590 665 670 684 697 805 827 893 937 981 1010 1053 1187 1581 1581 1583 1594 1603 3193 3572 3713 3714 3717 3729 3738 3759 3760 3786 3787 3790", "B3LYP-D4_atoms_Å": "Mo 0.000 0.000 0.000; O 0.699 1.070 -1.629; P 1.209 2.512 -1.644; O 0.328 3.516 -0.986; O 1.475 2.959 -3.137; O 2.637 2.382 -0.925; O 1.855 0.395 1.014; O -0.708 -1.083 1.727; O -1.874 -0.359 -0.984; O -0.832 1.824 0.752; O 0.760 -1.817 -0.854; H 2.430 1.046 0.556; H 0.947 -2.562 -0.255; H -2.036 -1.251 -1.340; H -1.331 -1.820 1.594; H -0.701 2.018 1.696; H 2.065 2.382 -3.654; H -2.686 -0.093 -0.518; H -0.055 -1.385 2.383; H 3.084 3.225 -0.729; H 1.524 -1.743 -1.454; H -0.518 2.620 0.236; H 2.414 -0.372 1.226", "its_clusters_with_outer_waters": [{"hydrogen_bonds_given_to_the_outer_waters": 10, "hydrogen_bonds_taken_from_them": 3, "ωB97M-V_charge_on_them_e": 0.81, "B3LYP-D4_bonds_to_the_centre_Å": {"phosphoryl O of H₂PO₄": [2.079], "H₂O": [2.128, 2.149, 2.149, 2.152, 2.153]}, "ωB97M-V_chemical_potential_less_that_with_no_outer_waters_kJ_per_mol": -77.5}], "the_first_cluster's_B3LYP-D4_atoms_Å": "Mo 0.000 0.000 0.000; O 0.392 0.934 -1.816; P 1.308 2.133 -2.065; O 0.974 3.353 -1.263; O 1.287 2.466 -3.602; O 2.763 1.569 -1.726; O 2.033 0.288 0.632; O -0.504 -0.932 1.845; O -2.045 -0.258 -0.607; O -0.434 1.944 0.816; O 0.587 -1.855 -0.922; H 2.606 0.651 -0.076; H 0.890 -2.556 -0.269; H -2.169 -1.141 -1.038; H -1.030 -1.774 1.815; H -0.042 2.053 1.739; H 1.463 1.654 -4.187; H -2.700 -0.265 0.151; H 0.131 -0.928 2.610; H 3.527 2.248 -1.658; H 1.329 -1.702 -1.571; H -0.031 2.639 0.247; H 2.497 -0.492 1.053; O 1.711 0.261 -4.948; H 2.441 0.321 -5.584; H 2.032 -0.344 -4.240; O -1.958 -2.858 -1.339; H -0.994 -2.742 -1.477; H -2.292 -3.368 -2.091; O 4.621 3.325 -1.457; H 5.383 2.983 -0.962; H 4.138 3.924 -0.828; O 0.583 2.044 3.248; H 0.931 1.146 3.450; H 1.349 2.635 3.312; O 2.545 -1.155 -2.651; H 2.866 -0.316 -2.261; H 3.326 -1.725 -2.726; O -2.179 -2.967 1.425; H -2.221 -3.836 1.851; H -2.145 -3.130 0.454; O -3.770 -0.647 1.387; H -3.356 -1.513 1.595; H -3.625 -0.103 2.176; O 2.893 4.773 0.046; H 2.146 4.270 -0.366; H 2.874 4.532 0.984; O 3.004 -1.799 1.924; H 2.487 -2.572 1.583; H 3.937 -2.061 1.930; O 1.294 -3.638 0.887; H 0.513 -3.790 1.442; H 1.562 -4.527 0.533; O 2.012 -6.052 -0.104; H 2.930 -6.299 0.092; H 1.948 -6.094 -1.072; O 1.341 -0.606 3.724; H 1.283 -1.000 4.607; H 2.086 -1.057 3.261"}], "run_times": ["a search by a learned potential (OrbMol-v2, with a cheap continuum), with single points by B3LYP-D4 in C-PCM water in PySCF, 3 runs (3 to 19 atoms): 18 to 160 s each on 8 vCPUs (AMD EPYC).", "relaxation of the likeliest forms by B3LYP-D4 in C-PCM water, in PySCF (19 atoms): 290 s on 8 vCPUs (AMD EPYC).", "a search by a learned potential (OrbMol-v2, with a cheap continuum), with single points and forces by B3LYP-D4 in C-PCM water in PySCF (19 atoms): 157 s on 8 vCPUs (AMD EPYC).", "relaxation of the likeliest forms by B3LYP-D4 in C-PCM water, in PySCF, 2 runs (3 to 7 atoms): 17 to 50 s each on 4 vCPUs (AMD EPYC).", "vibrations by B3LYP-D4 in C-PCM water, in PySCF, 2 runs (3 to 7 atoms): 5 to 67 s each on 4 vCPUs (AMD EPYC).", "def2-TZVPD single points in PySCF, in four functionals in SMD water, and in ωB97M-V also in C-PCM and a vacuum, 11 runs (3 to 23 atoms): 11 to 1,289 s each on 4 vCPUs (AMD EPYC, Intel Xeon).", "vibrations by B3LYP-D4 in C-PCM water, in PySCF, 2 runs (19 to 23 atoms): 240 to 782 s each on 16 vCPUs (AMD EPYC).", "a search of outer waters by a learned potential (OrbMol-v2, with a cheap continuum), 7 runs (43 to 59 atoms): 555 to 1,243 s each on 32 vCPUs (AMD EPYC, Intel Xeon).", "relaxation with outer waters by B3LYP-D4 in C-PCM water, in PySCF, 9 runs (43 to 55 atoms): 320 to 1,372 s each on 16 vCPUs (AMD EPYC, Intel Xeon).", "a search of outer waters by a learned potential (OrbMol-v2, with a cheap continuum), with a closed-shell stand-in for the centre, 4 runs (55 to 59 atoms): 1,230 to 1,913 s each on 32 vCPUs (AMD EPYC, Intel Xeon).", "vibrations with outer waters by B3LYP-D4 in C-PCM water, in PySCF, 17 runs (43 to 59 atoms): 1,238 to 4,613 s each on 32 vCPUs (AMD EPYC, Intel Xeon).", "def2-TZVPD single points in PySCF, in three functionals in SMD water, 6 runs (43 to 55 atoms): 411 to 1,323 s each on 16 vCPUs (AMD EPYC).", "a search by a learned potential (OrbMol-v2, with a cheap continuum), with single points and forces by B3LYP-D4 in C-PCM water in PySCF (23 atoms): 373 s on 16 vCPUs (Intel Xeon).", "relaxation of the likeliest forms by B3LYP-D4 in C-PCM water, in PySCF (23 atoms): 957 s on 16 vCPUs (Intel Xeon).", "relaxation with outer waters by B3LYP-D4 in C-PCM water, in PySCF, 2 runs (59 atoms): 909 to 1,308 s each on 32 vCPUs (AMD EPYC).", "def2-TZVPD single points in PySCF, in three functionals in SMD water (59 atoms): 1,592 s on 32 vCPUs (Intel Xeon)."]}